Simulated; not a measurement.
{"formula": "Cs4AuBr2Cl", "space_group": "P2/m", "property": "refractive index and optical absorption", "method": {"name": "r²SCAN+rVV10 by independent particles, moved to HSE06's gap, without excitons, local fields, phonons or spin–orbit coupling", "program": "dft", "known_error": "In our tests on 54 crystals with direct gaps over 1.2 eV, it missed the refractive index measured below the gap by 3% on average, while Abbe numbers were about a quarter too high, and absorption near the edge was often only half the measured."}, "notes": ["If p, d or f levels of Au form a band edge, spin–orbit coupling mixes them, which can shrink the spread between polarisations.", "The onsets share the error of HSE06's gap. In our tests on 150 semiconductors to which it gave 1 to 4 eV, HSE06 missed the measured gap by 0.3 eV on average, and was up to about 1 eV too narrow in ionic ones.", "Coordinates of k are in the reciprocal axes of the conventional cell.", "The remaining notes are on the crystal's structure and ground state.", "In our tests on compounds of Rh, Ir, Pd, Pt or Au with oxygen or a halogen, the gap in r²SCAN+rVV10 was typically 30 to 50% narrower than HSE06's, which may itself be too wide."], "caution": "Some of these results are doubtful; see the notes after them.", "structure": {"cell": {"a": 8.727, "b": 5.029, "c": 8.739, "beta": 109.35}, "sites": [["Cs", "2m", 0.2409, 0, 0.7425], ["Cs", "2n", 0.2446, 0.5, 0.2533], ["Au", "1a", 0, 0, 0], ["Br", "1e", 0.5, 0.5, 0], ["Br", "1g", 0.5, 0, 0.5], ["Cl", "1f", 0, 0.5, 0.5]], "relaxed_in": "r²SCAN+rVV10", "starting_structure": "a calculated one from the Alexandria database"}, "values": {"refractive_index_at_long_wavelengths": 1.75, "electronic_permittivity": 3.05, "refractive_index_at_589_nm": 1.8, "birefringence_at_long_wavelengths": 0.002, "birefringence_at_589_nm": 0.005, "abbe_number": 18, "onset_of_direct_absorption_at_1_per_μm_eV": 4.08, "onset_above_band_gap_eV": 0.12, "onset_of_direct_absorption_at_10_per_μm_eV": 4.15, "direct_absorption_at_589_nm_per_μm": 0, "efficiency_of_an_ideal_solar_cell_0.5_μm_thick_by_direct_absorption_percent": 0.0}, "ground_state": {"method": "r²SCAN+rVV10", "program": "dft", "energy_above_hull_meV_per_atom": 61, "magnetic_order": "none"}, "notes_on_the_results": {"notes": ["Every transition is moved up by 0.33 eV, which makes the least direct gap 4.08 eV, as in HSE06. The band gap in HSE06 is 3.95 eV, and without phonons nothing is absorbed between the two.", "The transition across r²SCAN+rVV10's least direct gap, at the zone-boundary point k = (0, 0.5, 0.5), is allowed: its Kane energy 2|p|²/m is 1.91 eV, as a mean over polarisations.", "Some polarisation reaches 1 per μm at 4.08 eV, and at 4.17 eV all of them do, a spread of 0.10 eV. The first polarisation lies along b and the last at 28° from c, 90° apart.", "Up to 11 eV, the mean ε₂, smoothed by 0.1 eV, has peaks of 3.7 at 4.8 eV, 2.6 at 5.8 eV and 2.4 at 8.2 eV.", "Spin–orbit coupling, which is left out, narrows the least direct gap by 0.07 eV, and may move the onsets by as much."]}, "run_times": {"this_property": ["HSE06 single point with band energies (8 atoms, 18 k-points, bands at 6 k-points): 16 s on 16 vCPUs (Intel Xeon).", "r²SCAN+rVV10 single point with independent-particle optics (8 atoms, 54 k-points, 98 bands, k·p interpolation between the k-points): 58 s on 4 vCPUs (Intel Xeon).", "r²SCAN+rVV10 single point with independent-particle optics (8 atoms, 54 k-points, 1 k-point for the optics, 27 empty bands): 36 s on 4 vCPUs (Intel Xeon).", "Together these used 11 vCPU-minutes."]}}